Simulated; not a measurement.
{"subject": "Diffusion of one Rh adatom at a B step (with a triangular microfacet), with Al in every second site of its edge, of Rh(111)", "series": ["Rh adatoms at a B step (with a triangular microfacet) of Rh(111), with a solute in its edge, in which the solute changes"], "substrate": "The cell has Al₂Rh₉₄ and one adatom, in 10.69 × 12.54 Å at 90°, and is 24.7 Å high. It was cut from the fcc crystal (a = 3.780 Å in PBEsol), with close-packed rows along x, and its lowest 48 atoms are held. The slab is the vicinal (3 3 2) face, whose straight steps have no kinks and lie only five or six rows apart. The added element's arrangement is a chosen model, and wasn't compared with others, such as mixed, clustered or misfitted ones. The clean slab was relaxed in each semilocal method, also from one random shake, which found nothing lower by over 0.02 eV. No other reconstruction was tried, whatever the real face does.", "method": {"PBEsol": "Plane-wave PAW in the DFT code, with a cutoff of 420 eV (the middle of a smooth one), 3 × 3 k-points centred on Γ, Gaussian smearing of 0.15 eV extrapolated to zero, and a dipole correction. Spin is collinear, with a free moment. Each site and saddle is converged to 0.03 eV/Å on DFT's own forces, and each saddle's DFT curvature along its path is negative or nearly zero, unless a doubt says otherwise. Forces had an SCF tolerance of 1e-6 eV an atom, which is looser than the default. Each energy had the default, and the program's search for lower electronic states. In a magnetic slab that search keeps the order of the slab's moments.", "r²SCAN+rVV10": "Converged in the same way at its own lattice constant (+0.2%), with a cutoff of 450 eV. Its points began at PBEsol's, and it had no search of its own for other sites or paths.", "RPBE": "Converged in the same way at its own lattice constant (+1.9%), with a cutoff of 420 eV. Its points began at PBEsol's, and it had no search of its own for other sites or paths.", "search": "The learned potential PET-MAD-S v1.6.0, corrected to this case's 38 PBEsol points, proposed the structures. From 26 unlike places it found 7 sites and traced 6 paths between sites, and 3 exchanges with one surface atom, of which DFT followed the lowest if it came within about 0.6 eV of the hops. Every energy here is DFT's, but which sites a saddle joins, and the stability of each point in other directions, rest on that corrected potential.", "left_out": "The energies have no zero-point or thermal part, and no spin–orbit coupling. The cell is neutral, and the surface has no defects but those named."}, "known_errors": ["Against 5 measured barriers along steps, r²SCAN+rVV10's median error is 35% (0.27 eV), and against 10 measured Ehrlich–Schwoebel barriers it is 0.15 eV (120% of their mean size), with 0.68 eV the worst. PBEsol's are 39% and 136%, and RPBE's 30% and 98%. Always guessing the median measured value would err by 18% and 0.05 eV (44%), so both miss our marks. It was noticed afterwards that one measured descent probably counts from a trap at the step's brink. Counted so, r²SCAN+rVV10's median error falls to 0.10 eV (85%), which still misses. Real steps have kinks, at which descent can be easier. On flat faces, mostly of metals, r²SCAN+rVV10's barriers have a median error of 26% against 87 measurements, which misses our mark of 20%.", "Against 26 measured adsorption energies of metal atoms, nearly all on metals, r²SCAN+rVV10's median error is 26% (0.53 eV; always guessing the measured median gives 15%), and it binds too strongly in 21. That misses our mark of 10%.", "A harder search from other starts, begun on another potential, was made for 7 random cases of this sort (1 slower one had not ended, and may do worse). It changed none of 27 barriers by over 0.03 eV, and 1 more had a value in only one of the searches. Rearranged structures are only met by chance, and it met one over 0.1 eV below the usual search's lowest in none of those cases.", "In 4 random cases at steps, one more layer with a finer k-mesh and more vacuum changed barriers by a mean of 0.02 eV (4% of their mean size) and at most 0.05 eV, and adsorption energies by a mean of 0.01 eV (1% or less of their mean size) and at most 0.01 eV. It changed one case's Ehrlich–Schwoebel barriers by more, from +0.09 to -0.06 eV by a hop, and from -0.07 to -0.16 by exchange. Wider terraces weren't tried. "], "meanings": "An adsorption energy is from the clean slab and the free atom, and is negative where the atom binds. The terrace's hop runs along the step, between the first and second rows behind the edge's own. A barrier for descending counts from the lowest site at the brink, or from the terrace's if the brink has none. An Ehrlich–Schwoebel barrier is the descent's saddle less that of the terrace's hop. In an exchange the adatom takes the place of an atom of the edge, and pushes it out to the step's foot. Exchange on the terrace and along the foot isn't covered, though on some (100) faces it is the terrace's easier move.", "doubts": ["Some of these results are doubtful; see the notes after them."], "energies_eV": {"barrier for hopping on the terrace": {"PBEsol": 0.188, "r²SCAN+rVV10": 0.178, "RPBE": 0.159}, "barrier for hopping along the step's foot": {"PBEsol": 0.644, "r²SCAN+rVV10": 0.621, "RPBE": 0.611}, "barrier for descending by a hop": {"PBEsol": 0.886, "r²SCAN+rVV10": 0.82, "RPBE": 0.671}, "Ehrlich–Schwoebel barrier, by a hop": {"PBEsol": 0.366, "r²SCAN+rVV10": 0.406, "RPBE": 0.156}, "barrier for descending by exchange": {"PBEsol": 0.133, "r²SCAN+rVV10": 0.128, "RPBE": 0.242}, "Ehrlich–Schwoebel barrier, by exchange": {"PBEsol": -0.386, "r²SCAN+rVV10": -0.286, "RPBE": -0.273}, "energy at the step's foot, from the terrace": {"PBEsol": -1.032, "r²SCAN+rVV10": -0.914, "RPBE": -0.834}, "adsorption energy at the step's foot": {"PBEsol": -5.962, "r²SCAN+rVV10": -5.103, "RPBE": -4.465}, "adsorption energy in the rearranged structure": {"PBEsol": -6.214}}, "agreement_between_methods": ["The barrier for hopping along the step's foot spans 0.033 eV among these 3 methods, or 5% of their mean size.", "The adsorption energy at the step's foot spans 1.497 eV among these 3 methods, or 29% of their mean size.", "Of descent by a hop and descent by exchange, descent by exchange is lower in PBEsol, r²SCAN+rVV10 and RPBE.", "They agree on the sign of each energy that more than one of them gives."], "rates_per_second": {"about": "At 25, 100, 250 and 400 °C, for crossing one copy of that saddle from the site that its barrier counts from, by transition-state theory with no tunnelling or recrossing. Every method takes PBEsol's prefactors, which treat the adatom alone, on a held slab, as a quantum harmonic oscillator. The prefactors haven't been checked against measurements, and an error of 0.1 eV in a barrier changes a rate 49-fold at 25 °C and 5.6-fold at 400 °C.", "hopping on the terrace": {"prefactor": "2.2e12, 2.2e12, 2.2e12, 2.2e12 (from vibrations of 2.6, 2.8 and 5.8 THz at the site, and 3.4 and 5.9 THz across the saddle)", "note": "The barrier is under 3 kT from 400 °C in RPBE. The motion is then no longer by separate hops, and the rate is only a scale.", "PBEsol": "1.5e9, 6.3e9, 3.4e10, 8.6e10", "r²SCAN+rVV10": "2.1e9, 8.6e9, 4.2e10, 1.0e11", "RPBE": "4.5e9, 1.6e10, 6.4e10, 1.4e11", "fastest_over_slowest": "3.1, 2.5, 1.9, 1.6"}, "hopping along the step's foot": {"prefactor": "1.4e12, 1.4e12, 1.4e12, 1.4e12 (from vibrations of 2.0, 3.3 and 5.4 THz at the site, and 4.8 and 5.2 THz across the saddle)", "PBEsol": "1.9e1, 2.9e3, 9.0e5, 2.2e7", "r²SCAN+rVV10": "4.6e1, 5.9e3, 1.5e6, 3.2e7", "RPBE": "6.8e1, 8.1e3, 1.9e6, 3.9e7", "fastest_over_slowest": "3.6, 2.8, 2.1, 1.8"}, "descending by a hop": {"prefactor": "2.2e12, 2.2e12, 2.2e12, 2.2e12 (from vibrations of 2.7, 3.5 and 5.8 THz at the site, and 4.2 and 5.9 THz across the saddle)", "PBEsol": "2.3e-3, 2.4e0, 6.5e3, 5.1e5", "r²SCAN+rVV10": "3.1e-2, 1.9e1, 2.8e4, 1.6e6", "RPBE": "1.0e1, 1.9e3, 7.6e5, 2.1e7", "fastest_over_slowest": "4.3e3, 8.0e2, 1.2e2, 41"}, "descending by exchange": {"prefactor": "2.2e12, 2.2e12, 2.2e12, 2.2e12 (assumed to be that for hopping on the terrace, so these rates may be tenfold off or more)", "note": "The barrier is under 3 kT from 250 °C in PBEsol and r²SCAN+rVV10. The motion is then no longer by separate hops, and the rate is only a scale.", "PBEsol": "1.2e10, 3.5e10, 1.1e11, 2.2e11", "r²SCAN+rVV10": "1.5e10, 4.1e10, 1.3e11, 2.4e11", "RPBE": "1.8e8, 1.2e9, 1.0e10, 3.4e10", "fastest_over_slowest": "85, 35, 13, 7.1"}}, "sites_and_saddles_in_PBEsol": {"terrace site": {"nearest_neighbours_A": "1 Rh at 2.43, 1 Rh at 2.44, 1 Rh at 2.46", "distance_beyond_the_edge's_row_A": -3.83, "height_over_the_edge's_row_A": 1.89, "most_displaced_atom_of_the_slab": "Rh, by 0.09 Å", "adatom's_Bader_charge_e": 0.01, "adatom's_Hirshfeld_moment_muB": 0.0, "change_in_the_work_function_eV": -0.3, "atoms_around_the_adatom_A": "Rh 0.00 0.00 0.00; Rh -1.40 -0.43 -1.94; Rh 1.42 -0.45 -1.94; Rh 0.01 1.93 -1.53; Rh 0.01 -2.67 -2.35; Rh 2.67 1.86 -1.56; Rh -2.69 1.85 -1.56; Rh 0.01 0.73 -3.94"}, "saddle on the terrace": {"energy_over_the_terrace_site_eV": 0.188, "nearest_neighbours_A": "1 Rh at 2.38, 1 Rh at 2.40, 1 Rh at 2.86", "distance_beyond_the_edge's_row_A": -3.38, "height_over_the_edge's_row_A": 1.92, "most_displaced_atom_of_the_slab": "Rh, by 0.14 Å", "adatom's_Bader_charge_e": 0.0, "adatom's_Hirshfeld_moment_muB": 0.38, "cell's_moment_muB": 0.69, "change_in_the_work_function_eV": -0.29, "adatom's_rough_share_of_the_motion_along_the_path": 0.96, "atoms_around_the_adatom_A": "Rh 0.00 0.00 0.00; Rh -0.70 -0.92 -2.09; Rh 0.76 1.54 -1.68; Rh -1.90 1.38 -1.62; Rh 2.01 -0.80 -2.01; Rh -0.64 3.69 -1.30; Rh -3.32 -0.82 -2.06; Rh 0.71 -3.12 -2.47; Rh 3.42 1.42 -1.69; Rh 0.72 0.29 -4.06"}, "site at the brink": {"energy_over_the_terrace_site_eV": -0.332, "nearest_neighbours_A": "1 Al at 2.32, 2 Rh at 2.45", "distance_beyond_the_edge's_row_A": -1.16, "height_over_the_edge's_row_A": 1.72, "most_displaced_atom_of_the_slab": "Al, by 0.30 Å", "adatom's_Bader_charge_e": -0.54, "adatom's_Hirshfeld_moment_muB": 0.0, "change_in_the_work_function_eV": -0.25, "atoms_around_the_adatom_A": "Rh 0.00 0.00 0.00; Al -0.01 1.72 -1.55; Rh 1.40 -0.83 -1.83; Rh -1.41 -0.83 -1.83; Rh 2.67 1.44 -1.47; Rh -2.69 1.44 -1.47; Rh 0.00 -3.05 -2.25; Rh 0.00 0.37 -3.81"}, "saddle of the descent by a hop": {"energy_over_the_terrace_site_eV": 0.553, "nearest_neighbours_A": "1 Rh at 2.31, 1 Al at 2.31", "distance_beyond_the_edge's_row_A": 0.92, "height_over_the_edge's_row_A": 1.45, "most_displaced_atom_of_the_slab": "Al, by 0.19 Å", "adatom's_Bader_charge_e": -0.53, "adatom's_Hirshfeld_moment_muB": 0.0, "change_in_the_work_function_eV": -0.23, "adatom's_rough_share_of_the_motion_along_the_path": 0.95, "atoms_around_the_adatom_A": "Rh 0.00 0.00 0.00; Rh 1.51 -0.67 -1.61; Al -1.52 -0.66 -1.60; Rh 0.00 -2.87 -1.93; Rh 0.00 0.58 -3.44; Al 4.05 -0.68 -1.63; Rh 2.67 -2.92 -1.97; Rh 2.67 0.59 -3.48; Rh -4.08 -0.65 -1.60; Rh -1.34 2.84 -3.14; Rh -2.72 -2.92 -1.97; Rh 1.33 2.87 -3.14; Rh -2.70 0.59 -3.50"}, "saddle of the descent by exchange": {"energy_over_the_terrace_site_eV": -0.199, "nearest_neighbours_A": "1 Al at 2.31, 2 Rh at 2.47", "distance_beyond_the_edge's_row_A": -0.75, "height_over_the_edge's_row_A": 1.38, "most_displaced_atom_of_the_slab": "Al, by 1.01 Å, with its neighbours 1 Rh at 2.31, 2 Rh at 2.42, 2 Rh at 2.75 Å", "adatom's_Bader_charge_e": -0.56, "adatom's_Hirshfeld_moment_muB": 0.0, "change_in_the_work_function_eV": -0.13, "adatom's_rough_share_of_the_motion_along_the_path": 0.33, "atoms_around_the_adatom_A": "Rh 0.00 0.00 0.00; Al 0.00 1.96 -1.23; Rh 1.39 -1.29 -1.59; Rh -1.39 -1.29 -1.59; Rh 2.57 0.97 -1.20; Rh -2.57 0.97 -1.20; Rh 0.00 -0.10 -3.54; Rh 0.00 -3.52 -1.99; Rh 1.39 2.20 -3.19; Rh -1.39 2.20 -3.19"}, "site at the step's foot": {"energy_over_the_terrace_site_eV": -1.032, "nearest_neighbours_A": "1 Rh at 2.52, 1 Rh at 2.53, 1 Al at 2.55, 1 Rh at 2.64, 1 Rh at 2.65", "distance_beyond_the_edge's_row_A": 2.2, "height_over_the_edge's_row_A": -0.02, "most_displaced_atom_of_the_slab": "Al, by 0.12 Å", "adatom's_Bader_charge_e": -0.35, "adatom's_Hirshfeld_moment_muB": 0.0, "change_in_the_work_function_eV": -0.06, "atoms_around_the_adatom_A": "Rh 0.00 0.00 0.00; Rh 0.00 -0.96 -2.33; Rh 1.34 -2.11 -0.36; Al -1.38 -2.11 -0.36; Rh -1.34 1.30 -1.87; Rh 1.34 1.32 -1.87; Rh 2.69 -0.94 -2.27; Rh -2.70 -0.94 -2.28; Rh 0.00 3.61 -1.50"}, "saddle along the step's foot": {"energy_over_the_terrace_site_eV": -0.388, "nearest_neighbours_A": "1 Rh at 2.37, 1 Rh at 2.39, 2 Rh at 2.74", "distance_beyond_the_edge's_row_A": 2.27, "height_over_the_edge's_row_A": -0.06, "most_displaced_atom_of_the_slab": "Rh, by 0.13 Å", "adatom's_Bader_charge_e": 0.0, "adatom's_Hirshfeld_moment_muB": 0.0, "change_in_the_work_function_eV": -0.09, "adatom's_rough_share_of_the_motion_along_the_path": 0.96, "atoms_around_the_adatom_A": "Rh 0.00 0.00 0.00; Rh 0.00 1.35 -1.95; Rh 0.00 -2.37 -0.31; Rh 1.33 -1.01 -2.17; Rh -1.33 -1.01 -2.17; Rh 2.67 1.26 -1.88; Rh -2.67 1.26 -1.88; Al 2.68 -2.27 -0.37; Al -2.68 -2.27 -0.37; Rh 1.35 3.54 -1.50; Rh -1.35 3.54 -1.50"}, "rearranged structure": {"energy_over_the_terrace_site_eV": -1.284, "nearest_neighbours_A": "1 Al at 2.60, 1 Rh at 2.60, 1 Rh at 2.62, 1 Rh at 2.64, 1 Rh at 2.65, 2 Rh at 2.67, 1 Rh at 2.69", "distance_beyond_the_edge's_row_A": 0.02, "height_over_the_edge's_row_A": 0.0, "most_displaced_atom_of_the_slab": "Al, by 2.63 Å, with its neighbours 1 Rh at 2.43, 1 Rh at 2.53, 1 Rh at 2.55, 1 Rh at 2.58, 1 Rh at 2.60 Å", "adatom's_Bader_charge_e": -0.28, "adatom's_Hirshfeld_moment_muB": 0.0, "change_in_the_work_function_eV": -0.01, "atoms_around_the_adatom_A": "Rh 0.00 0.00 0.00; Al 1.37 2.20 0.22; Rh 0.01 -1.09 -2.36; Rh -1.35 1.23 -1.88; Rh 1.35 -2.23 -0.37; Rh -1.34 -2.26 -0.37; Rh -2.67 -0.03 -0.02; Rh 1.35 1.18 -1.98; Rh 2.69 -0.01 0.01; Rh -2.67 -1.08 -2.35; Rh 2.69 -1.09 -2.35; Rh 0.00 3.48 -1.50"}}, "clean_surface": {"work_function_eV": {"PBEsol": 5.0, "r²SCAN+rVV10": 4.96, "RPBE": 4.72}, "largest_Hirshfeld_moment_of_an_atom_muB": {"PBEsol": 0.0, "r²SCAN+rVV10": 0.76, "RPBE": 0.0}}, "free_atom": {"moment_muB": {"PBEsol": 3.0, "r²SCAN+rVV10": 3.0, "RPBE": 3.0}}, "notes_on_the_results": {"doubts": ["The search met a structure in which the atom has gone beneath the surface, or displaced or reacted with its atoms, and which is 0.25 eV lower in PBEsol. So any barriers are those of a metastable adatom. In PBEsol that structure is the exchange's end.", "The clean slab is magnetic in r²SCAN+rVV10 (up to 0.76 μB on an atom), but not in PBEsol and RPBE. That magnetism may be an error of the functional, which its values then carry."]}, "run_times": ["r²SCAN+rVV10 relaxation of a bulk metal in the DFT code (1 atoms): 9 s on 8 vCPUs (AMD EPYC).", "r²SCAN+rVV10 relaxation of a clean slab (96 atoms): 4,887 s on 16 vCPUs (AMD EPYC).", "PBEsol relaxation of a bulk metal in the DFT code (1 atoms): 8 s on 8 vCPUs (AMD EPYC).", "PBEsol relaxation of a clean slab, 2 runs (96 atoms): 273 to 685 s each on 16 vCPUs (Intel Xeon).", "search for sites and paths on the learned potential PET-MAD-S v1.6.0 (97 atoms): 692 s on 8 vCPUs (AMD EPYC).", "PBEsol single points that steer the search in the DFT code, 7 runs (97 atoms): 241 to 449 s each on 16 vCPUs (AMD EPYC, Intel Xeon).", "search for sites and paths on the learned potential PET-MAD-S v1.6.0, corrected to the DFT points so far, 4 runs (97 atoms): 236 to 599 s each on 8 vCPUs (AMD EPYC, Intel Xeon).", "PBEsol points that settle a minimum, and its search for lower states, in the DFT code, 5 runs (97 atoms): 634 to 1,197 s each on 16 vCPUs (AMD EPYC, Intel Xeon).", "PBEsol points that settle a saddle, and its search for lower states, in the DFT code, 5 runs (97 atoms): 974 to 2,218 s each on 16 vCPUs (Intel Xeon).", "PBEsol single point of a clean slab, with the search for lower states, in the DFT code (96 atoms): 444 s on 16 vCPUs (AMD EPYC).", "PBEsol states of a free atom in the DFT code (1 atoms): 15 s on 8 vCPUs (AMD EPYC).", "PBEsol single points for the adatom's vibrations in the DFT code, 6 runs (97 atoms): 218 to 1,131 s each on 16 vCPUs (AMD EPYC, Intel Xeon).", "r²SCAN+rVV10 single point of a clean slab, with the search for lower states, in the DFT code (96 atoms): 761 s on 16 vCPUs (AMD EPYC).", "r²SCAN+rVV10 states of a free atom in the DFT code (1 atoms): 35 s on 8 vCPUs (AMD EPYC).", "r²SCAN+rVV10 points that settle a minimum, and its search for lower states, in the DFT code, 3 runs (97 atoms): 664 to 1,094 s each on 32 vCPUs (AMD EPYC, Intel Xeon).", "r²SCAN+rVV10 points that settle a saddle, and its search for lower states, in the DFT code, 5 runs (97 atoms): 715 to 1,929 s each on 32 vCPUs (AMD EPYC, Intel Xeon).", "RPBE relaxation of a bulk metal in the DFT code (1 atoms): 8 s on 8 vCPUs (AMD EPYC).", "RPBE relaxation of a clean slab, 2 runs (96 atoms): 274 to 434 s each on 16 vCPUs (AMD EPYC).", "RPBE single point of a clean slab, with the search for lower states, in the DFT code (96 atoms): 445 s on 16 vCPUs (AMD EPYC).", "RPBE states of a free atom in the DFT code (1 atoms): 13 s on 8 vCPUs (AMD EPYC).", "RPBE points that settle a minimum, and its search for lower states, in the DFT code, 3 runs (97 atoms): 512 to 1,055 s each on 16 vCPUs (AMD EPYC).", "RPBE points that settle a saddle, and its search for lower states, in the DFT code, 5 runs (97 atoms): 472 to 997 s each on 16 vCPUs (AMD EPYC, Intel Xeon)."]}